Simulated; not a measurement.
{"formula": "Cu17Mg7O24", "space_group": "Pmm2", "property": "band gap and magnetic moments under pressure", "method": {"name": "r²SCAN, from cells of slightly less and more volume with the shape and atoms relaxed, at 0 K", "program": "dft", "known_error": "In our tests of r²SCAN on nine mostly stiff crystals without moments, the gap's dE/d ln V was on average 1.0 eV from the measured one and its dE/dP 7 meV per GPa, though a soft crystal's error per GPa can be many times that, and those tests say nothing of a magnet's slopes."}, "notes": ["The remaining notes are on the crystal's structure and ground state.", "r²SCAN can choose the wrong magnetic order, or give one to a crystal that really has none."], "caution": "Some of these results are doubtful; see the notes after them.", "values": {"gap_slope_with_pressure_meV_per_GPa": -14.5, "gap_slope_with_log_volume_eV": 1.45, "least_direct_gap_slope_with_log_volume_eV": null, "log_moment_slope_with_log_volume": 0.08, "hydrostatic_bulk_modulus_GPa": 99.7}, "structure": {"cell": {"a": 7.964, "b": 9.4, "c": 6.392}, "sites": [["Cu", "1a", 0, 0, 0], ["Cu", "2g", 0, 0.3373, 0.1069], ["Cu", "2g", 0, 0.3371, 0.601], ["Cu", "2h", 0.5, 0.3364, 0.1063], ["Cu", "2h", 0.5, 0.3365, 0.6089], ["Cu", "4i", 0.248, 0.1639, 0.7734], ["Cu", "4i", 0.2496, 0.1639, 0.2746], ["Mg", "1a", 0, 0, 0.4992], ["Mg", "1c", 0.5, 0, 0.5008], ["Mg", "1c", 0.5, 0, 1.001], ["Mg", "2f", 0.2496, 0.5, 0.879], ["Mg", "2f", 0.2507, 0.5, 0.3786], ["O", "1b", 0, 0.5, 0.424], ["O", "1b", 0, 0.5, 0.9272], ["O", "1d", 0.5, 0.5, 0.4292], ["O", "1d", 0.5, 0.5, 0.9279], ["O", "2e", 0.2416, 0, 0.9525], ["O", "2e", 0.2503, 0, 0.4521], ["O", "2g", 0, 0.1562, 0.7377], ["O", "2g", 0, 0.1585, 0.2555], ["O", "2h", 0.5, 0.1522, 0.2435], ["O", "2h", 0.5, 0.1516, 0.749], ["O", "4i", 0.2506, 0.3468, 0.6343], ["O", "4i", 0.2504, 0.3466, 0.1341]], "relaxed_in": "r²SCAN", "starting_structure": "a calculated one from the Materials Project"}, "ground_state": {"method": "r²SCAN", "program": "dft", "energy_above_hull_meV_per_atom": 45, "band_gap_eV": 0.36, "magnetic_order": "ferrimagnetic"}, "notes_on_the_results": {"notes": ["With 1% less and more volume (steps of 0.01 in ln V), and the shape and atoms relaxed, in the same magnetic order, the pressure changes by +1.02 and −0.97 GPa, which is a bulk modulus of 99.7 GPa. Each 1% of volume changes a by 0.06%, b by 0.39% and c by 0.55%.", "The r²SCAN gap changes by −15 meV when squeezed and by +14 meV when stretched, so dE/d ln V is 1.45 eV and dE/dP is −14.5 meV per GPa.", "The least direct gap is given no slope, since the cell folds the bands of a smaller one.", "The integral of the spin density's size, which is 0.28 μB per atom, changes by −0.08% when squeezed and by +0.09% when stretched, so d ln m/d ln V is 0.08. The net moment doesn't change.", "Its elastic constants didn't settle whether the structure is mechanically stable, and these results are for it with its symmetry kept.", "The remaining notes are on the crystal's structure and ground state.", "Without a U, the gap in r²SCAN of a compound with moments on an open d shell can be several times too narrow."]}, "run_times": {"this_property": ["r²SCAN relaxation in a fixed cell, 7 runs (48 atoms, 80 k-points, spin-polarised): from 3.1 min (2 steps) to 8.7 min (4 steps) on 16 vCPUs, summing to 36 min.", "r²SCAN single point with band energies, 3 runs (48 atoms, 80 k-points, bands at 69 k-points, spin-polarised): 2.8 to 5.3 min each on 16 vCPUs (Intel Xeon), summing to 11 min.", "Together these used 13 vCPU-hours."]}}